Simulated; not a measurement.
{"material": "amorphous Y₀.₇Al₀.₃O₁.₀₉N₀.₂₇ on GaSb", "family": "amorphous insulators on silicon, germanium and other cubic channels", "design": {"channel": "GaSb", "host": "Y", "guest": "Al", "share": 0.3, "nitrogen": 0.2}, "what": "one cell of amorphous Y₀.₇Al₀.₃O₁.₀₉N₀.₂₇", "formula": "Al13Y31N12O48", "method": "Quenched from the melt with the learned potential PET-MAD, which also gave the vibrations, and relaxed with its cell in r²SCAN (our DFT code). The gap with vibrations is from one snapshot, so its difference from the gap at rest is noisy. A gap is at Γ. It passes over one filled level for every 20 anions, and up to as many empty ones that are spread over fewer than ten atoms. The optical permittivity is from r²SCAN in VASP.", "check_against_measurements": {"summary": "This method failed its check, against internal photoemission from one group on 12 channels and photoemission from seven groups on silicon. Between channels, a change in the insulator's conduction edge over the channel's valence edge was 0.68 eV off (root mean square), where 0.5 was allowed and predicting no change gives 0.70. A change of insulator was 0.69 eV off for electrons, against 0.64, and 0.87 for holes, against 0.92. Without silica, both were about twice as far off as predicting no change. Against internal photoemission, the conduction edges of insulators other than silica lay 0.5 eV too low on silicon, on average, and 0.5 eV too high on germanium. Barriers for holes were 0.7 eV too high on average, and Al₂O₃'s and HfO₂'s on silicon 0.9 to 2.3 eV too high. Nine of the alloy channels weren't compared, SiGe among them. The channel's gap, which the barrier for electrons subtracts, is unchecked, as are the density, the permittivity and the bonds.", "properties": {}}, "caveats": ["By our own rule, a cell is partly crystallised if its cations' strongest Bragg peak is over half a perfect crystal's. Glassy ones have 0.15 to 0.4 of it, and some lie between.", "The hybrid's gaps of these glasses can miss those of real films by about 2 eV either way. Silica's is 9.9 eV against a measured 8.9 (Afanas'ev and Stesmans, 2000)."], "quench_ps": 13.8, "partly_crystallised": false, "density_g_cm3": 4.411, "optical_permittivity_zz": 3.965, "gap_ev": {"r2scan": 3.063, "hse06": 3.838, "dielectric_dependent_pbe0": 4.582, "dielectric_dependent_pbe0_with_vibrations": 4.621}, "cations": {"Al": {"anions_around": 4.0, "median_bond_angstrom": 1.794}, "Y": {"anions_around": 6.065, "median_bond_angstrom": 2.325}}, "largest_force_left_ev_angstrom": 0.043, "structure_from_learned_potential": {"lattice_angstrom": [[11.621, 0.0, 0.0], [0.0, 11.621, 0.0], [0.0, 0.0, 11.621]], "sites_fractional": [["Al", 0.3833, 0.5359, 0.8764], ["Al", 0.2842, 0.1539, 0.0658], ["O", 0.4193, 0.1585, 0.9883], ["Y", 0.8461, 0.9206, 0.3161], ["O", 0.2016, 0.8106, 0.4841], ["O", 0.3872, 0.6511, 0.5533], ["N", 0.5042, 0.6088, 0.7887], ["Y", 0.8074, 0.0094, 0.9837], ["O", 0.4917, 0.1898, 0.374], ["Y", 0.5366, 0.9879, 0.4918], ["Al", 0.5377, 0.0661, 0.0132], ["O", 0.0026, 0.3678, 0.9171], ["Y", 0.3816, 0.8661, 0.1577], ["Y", 0.7867, 0.1803, 0.7591], ["Al", 0.7688, 0.1358, 0.4743], ["Al", 0.6222, 0.8307, 0.0517], ["O", 0.4251, 0.3858, 0.8887], ["O", 0.477, 0.0157, 0.7532], ["O", 0.0658, 0.184, 0.2442], ["N", 0.4726, 0.9404, 0.3067], ["O", 0.8369, 0.9941, 0.785], ["Al", 0.2527, 0.6698, 0.057], ["Y", 0.2689, 0.1817, 0.6132], ["O", 0.6639, 0.5112, 0.5666], ["Y", 0.4097, 0.3899, 0.0894], ["O", 0.033, 0.4138, 0.1623], ["N", 0.495, 0.9137, 0.003], ["Y", 0.47, 0.2075, 0.8097], ["Y", 0.9387, 0.9661, 0.625], ["O", 0.258, 0.7796, 0.9475], ["O", 0.7117, 0.8357, 0.9276], ["O", 0.2854, 0.1665, 0.7938], ["O", 0.1177, 0.0366, 0.5853], ["O", 0.7028, 0.8924, 0.1678], ["Y", 0.9683, 0.3826, 0.5954], ["O", 0.0291, 0.3557, 0.4255], ["Y", 0.6496, 0.5428, 0.1931], ["Y", 0.726, 0.6901, 0.5421], ["O", 0.2455, 0.2324, 0.4227], ["O", 0.3426, 0.4719, 0.2502], ["N", 0.7689, 0.2947, 0.4309], ["N", 0.5895, 0.3765, 0.1202], ["Y", 0.3392, 0.0993, 0.3114], ["Y", 0.5609, 0.4389, 0.6999], ["O", 0.3133, 0.2507, 0.1826], ["O", 0.1644, 0.0097, 0.3601], ["O", 0.9203, 0.581, 0.5982], ["Y", 0.4182, 0.3509, 0.4273], ["Y", 0.6792, 0.6477, 0.8953], ["O", 0.3454, 0.0245, 0.5151], ["O", 0.0005, 0.7952, 0.6791], ["O", 0.6585, 0.3187, 0.8025], ["Y", 0.0548, 0.163, 0.4269], ["Y", 0.9697, 0.5211, 0.0061], ["O", 0.1601, 0.6398, 0.6222], ["Y", 0.1494, 0.6889, 0.8148], ["Y", 0.6474, 0.9323, 0.7559], ["O", 0.01, 0.8198, 0.2539], ["N", 0.2342, 0.522, 0.824], ["O", 0.1029, 0.6098, 0.3381], ["Y", 0.1738, 0.3288, 0.854], ["O", 0.7654, 0.7002, 0.7308], ["N", 0.695, 0.0434, 0.3651], ["Al", 0.4732, 0.7191, 0.6715], ["O", 0.6982, 0.0775, 0.6065], ["O", 0.9738, 0.6282, 0.8481], ["O", 0.602, 0.6845, 0.0735], ["O", 0.0983, 0.6453, 0.0723], ["O", 0.9041, 0.0522, 0.4509], ["Al", 0.1021, 0.704, 0.2175], ["Y", 0.0965, 0.9859, 0.1895], ["Y", 0.8977, 0.402, 0.2974], ["Y", 0.7211, 0.3335, 0.9953], ["O", 0.917, 0.2093, 0.6329], ["N", 0.2592, 0.7299, 0.2035], ["O", 0.9284, 0.0283, 0.1192], ["Y", 0.023, 0.6993, 0.4858], ["N", 0.4175, 0.3299, 0.6268], ["O", 0.8472, 0.1876, 0.9418], ["O", 0.7739, 0.519, 0.0045], ["O", 0.8158, 0.2985, 0.1615], ["O", 0.2582, 0.4625, 0.4507], ["Y", 0.3523, 0.9334, 0.8662], ["Al", 0.6086, 0.9915, 0.2467], ["Al", 0.9129, 0.6756, 0.7211], ["Y", 0.2684, 0.4775, 0.6332], ["N", 0.5813, 0.8156, 0.6055], ["O", 0.6088, 0.1033, 0.1401], ["O", 0.6382, 0.0947, 0.9008], ["O", 0.3322, 0.7981, 0.7158], ["N", 0.7781, 0.5483, 0.3425], ["O", 0.1625, 0.2118, 0.0018], ["Al", 0.2693, 0.7377, 0.5932], ["Al", 0.2113, 0.9594, 0.4918], ["N", 0.2719, 0.0133, 0.1266], ["O", 0.3626, 0.5705, 0.0241], ["Al", 0.6988, 0.4417, 0.4363], ["Y", 0.9849, 0.2347, 0.0748], ["Y", 0.3014, 0.6183, 0.3563], ["Y", 0.6444, 0.2484, 0.2691], ["O", 0.5717, 0.4288, 0.3531], ["Y", 0.1788, 0.3678, 0.2872], ["O", 0.1415, 0.3353, 0.6611], ["O", 0.8637, 0.8144, 0.4784]]}, "structure_after_r2scan": {"lattice_angstrom": [[11.956, 0.258, 0.193], [0.258, 11.089, -0.032], [0.193, -0.032, 11.487]], "sites_fractional": [["Al", 0.3895, 0.5459, 0.8777], ["Al", 0.281, 0.1591, 0.0678], ["O", 0.4089, 0.1871, 0.9904], ["Y", 0.8688, 0.938, 0.3169], ["O", 0.2088, 0.7959, 0.4806], ["O", 0.3923, 0.6542, 0.5536], ["N", 0.5037, 0.6215, 0.7866], ["Y", 0.8461, 0.9652, 0.9648], ["O", 0.488, 0.1861, 0.3805], ["Y", 0.5378, 0.9951, 0.4899], ["Al", 0.5343, 0.0919, 0.0076], ["O", 0.9837, 0.354, 0.9276], ["Y", 0.4115, 0.8424, 0.1404], ["Y", 0.7721, 0.1893, 0.7702], ["Al", 0.7589, 0.14, 0.4791], ["Al", 0.6352, 0.8411, 0.0393], ["O", 0.4622, 0.4016, 0.8842], ["O", 0.4709, 0.0267, 0.7411], ["O", 0.9872, 0.0845, 0.2378], ["N", 0.4901, 0.9241, 0.2921], ["O", 0.8164, 0.9885, 0.7776], ["Al", 0.2489, 0.673, 0.0553], ["Y", 0.2603, 0.17, 0.6061], ["O", 0.6518, 0.5315, 0.5717], ["Y", 0.4122, 0.3914, 0.0889], ["O", 0.0267, 0.3951, 0.1773], ["N", 0.5166, 0.93, 0.9753], ["Y", 0.4463, 0.2156, 0.799], ["Y", 0.9414, 0.9777, 0.6319], ["O", 0.2444, 0.7878, 0.9462], ["O", 0.7243, 0.8113, 0.9194], ["O", 0.271, 0.1499, 0.7978], ["O", 0.1196, 0.0315, 0.5616], ["O", 0.7257, 0.9126, 0.1401], ["Y", 0.9668, 0.3653, 0.6043], ["O", 0.0217, 0.338, 0.4253], ["Y", 0.647, 0.5568, 0.1971], ["Y", 0.7353, 0.6996, 0.5343], ["O", 0.2383, 0.2313, 0.418], ["O", 0.3444, 0.4792, 0.2579], ["N", 0.7618, 0.3023, 0.4426], ["N", 0.5827, 0.385, 0.1305], ["Y", 0.3515, 0.0913, 0.299], ["Y", 0.5622, 0.4419, 0.7043], ["O", 0.2983, 0.257, 0.1882], ["O", 0.1831, 0.0003, 0.3324], ["O", 0.9423, 0.5685, 0.6099], ["Y", 0.4121, 0.3579, 0.4275], ["Y", 0.6836, 0.6228, 0.883], ["O", 0.3452, 0.0123, 0.4997], ["O", 0.9958, 0.7946, 0.6998], ["O", 0.7083, 0.3885, 0.8079], ["Y", 0.0564, 0.1414, 0.4006], ["Y", 0.9568, 0.5127, 0.0261], ["O", 0.1699, 0.6518, 0.6483], ["Y", 0.1317, 0.6875, 0.8349], ["Y", 0.6344, 0.9343, 0.7625], ["O", 0.0024, 0.8131, 0.2351], ["N", 0.2385, 0.5106, 0.8449], ["O", 0.1054, 0.6001, 0.3384], ["Y", 0.1529, 0.3188, 0.8623], ["O", 0.7677, 0.6859, 0.7245], ["N", 0.6982, 0.0453, 0.3617], ["Al", 0.4791, 0.7274, 0.6627], ["O", 0.6847, 0.0983, 0.6119], ["O", 0.9614, 0.622, 0.865], ["O", 0.5812, 0.7094, 0.0942], ["O", 0.1044, 0.6284, 0.0708], ["O", 0.8979, 0.065, 0.4651], ["Al", 0.0995, 0.6933, 0.2169], ["Y", 0.1249, 0.9459, 0.1508], ["Y", 0.8854, 0.3976, 0.3081], ["Y", 0.7121, 0.3278, 0.0033], ["O", 0.924, 0.1918, 0.6673], ["N", 0.2462, 0.7478, 0.1996], ["O", 0.0079, 0.9933, 0.0127], ["Y", 0.0368, 0.6936, 0.5036], ["N", 0.4095, 0.3276, 0.6293], ["O", 0.829, 0.1605, 0.9578], ["O", 0.7678, 0.5264, 0.0322], ["O", 0.8099, 0.2953, 0.1685], ["O", 0.2517, 0.4803, 0.4615], ["Y", 0.3476, 0.9489, 0.8673], ["Al", 0.621, 0.9901, 0.2388], ["Al", 0.9112, 0.67, 0.7314], ["Y", 0.2641, 0.4731, 0.6472], ["N", 0.5883, 0.8239, 0.6008], ["O", 0.5876, 0.1155, 0.1451], ["O", 0.6127, 0.1561, 0.8891], ["O", 0.3427, 0.8172, 0.7138], ["N", 0.7682, 0.5597, 0.3511], ["O", 0.1534, 0.2077, 0.0164], ["Al", 0.276, 0.7439, 0.6057], ["Al", 0.2182, 0.9501, 0.4687], ["N", 0.3, 0.0041, 0.1073], ["O", 0.3723, 0.5858, 0.0277], ["Al", 0.6876, 0.453, 0.4439], ["Y", 0.9719, 0.204, 0.0719], ["Y", 0.3045, 0.6371, 0.361], ["Y", 0.6401, 0.2538, 0.2761], ["O", 0.5656, 0.4356, 0.3651], ["Y", 0.1753, 0.3919, 0.3019], ["O", 0.138, 0.3314, 0.6665], ["O", 0.8884, 0.8183, 0.4843]]}, "run_times": ["r²SCAN and HSE06 on the channel's crystal in our DFT code (8 atoms): 64 s on 16 vCPUs (AMD EPYC).", "melt, quench and vibrations of the glass with PET-MAD, 6 runs (104 atoms): 1,314 to 2,002 s each on 4 vCPUs (AMD EPYC, Intel Xeon).", "r²SCAN relaxation of the glass in our DFT code, 6 runs (104 atoms): 103 to 409 s each on 16 vCPUs (AMD EPYC, Intel Xeon).", "levels of the glass in our DFT code, once with HSE06 and twice with dielectric-dependent PBE0, 6 runs (104 atoms): 169 to 601 s each on 16 vCPUs (AMD EPYC, Intel Xeon).", "melt and quench of the insulator on the channel with PET-MAD, 10 runs (262 atoms): 1,198 to 1,635 s each on 16 vCPUs (AMD EPYC).", "r²SCAN relaxation of the stack in our DFT code, 10 runs (262 atoms): 307 to 799 s each on 16 vCPUs (AMD EPYC, Intel Xeon)."]}